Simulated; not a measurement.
{"title": "SiH₃* → SiH₂* + H*, at the two atoms of one dimer (Si–SiH₃ and Si–H) on Si(001)-2×1, with one Ge atom just under the site", "sort": "decomposition of an adsorbed fragment", "process": "epitaxy on Si from the vapour, or its doping, pretreatment or contamination", "equation": "SiH₃* → SiH₂* + H*", "surface": "Si(001)-2×1, with one Ge atom just under the site: rows of dimers, eight to a cell. It is clean but for the reacting site. The site is the two atoms of one dimer (Si and Si), of which the first bears SiH₃ and the second H. In the equation, * marks a group on the surface.", "series": [{"series": "decomposition of an adsorbed fragment, as a guest atom changes (reaction: SiH₃* → SiH₂* + H*; crystal: Si; face: (001)-2×1; cover of the other sites: none; other atom's group: H; at the two atoms of one dimer (Si–SiH₃ and Si–H))", "what_changes": "a guest atom", "here": "with one Ge atom just under the site"}, {"series": "decomposition of an adsorbed fragment, as the reaction changes (crystal: Si; face: (001)-2×1; cover of the other sites: none; site: the two atoms of one dimer; other atom's group: H; a guest atom: with one Ge atom just under the site)", "what_changes": "the reaction", "here": "SiH₃* → SiH₂* + H*, at the two atoms of one dimer (Si–SiH₃ and Si–H)"}], "method": {"slab": "The slab has 7 atomic layers, and was built at the bulk's r²SCAN+rVV10 lattice constants. Its lowest two layers are held, as is the underside's ending of H. The top's reconstruction and cover were chosen, and weren't tested against others. For this record DFT relaxed all but the 64 held atoms of the slab's 149 (GeSi₁₁₂H₃₆), in a periodic cell of 15.37 by 15.37 Å at 90° (2.36 nm²) that is 25 Å high.", "dft": "Plane-wave PAW DFT in our DFT code, with a cutoff of 510 eV (around which the plane waves fade out), the single k-point (0.25, 0.25), Gaussian smearing of 0.02 eV and a dipole correction. Structures were converged on r²SCAN+rVV10's own forces, to 0.03 eV/Å unless a doubt says otherwise, by our optimiser, in which a learned potential only chooses the next point. Each energy is then a single point with a search for lower electronic states, magnetic ones included. The values in HSE06-D3(BJ), rev-vdW-DF2 and RPBE are such single points on r²SCAN+rVV10's structures, and not those methods' own minima or saddles. RPBE has no dispersion term, so can put a state that dispersion binds, as it does a large adsorbed molecule, far too high.", "search": "Paths were searched with the potential PET-MAD (PET-MAD-S 1.6, learned from r²SCAN without spin), with D3(BJ) added. From 13 choices of reacting atoms it relaxed 108 poses with the bonds half made, tried to climb from 19 of them to saddles, and drove the bonds from 10 other starts, and found 11 paths, repeats included. The choices were of these sorts: the group's H moves to a surface Si atom that is two bonds from its site, and its Si atom bonds to a surface Si atom that is bonded to its site; the group's H moves to a surface Si atom that is two bonds from its site, and its Si atom bonds to a surface Si atom that is two bonds from its site; the group's H moves to a surface Si atom that is two bonds from its site, and its Si atom bonds to a surface Si atom that is three or more bonds from its site; the group's H moves to a surface Si atom that is three or more bonds from its site, and its Si atom bonds to a surface Si atom that is bonded to its site; the group's H moves to a surface Si atom that is three or more bonds from its site, and its Si atom bonds to a surface Si atom that is two bonds from its site; the group's H moves to a surface Si atom that is three or more bonds from its site, and its Si atom bonds to a surface Si atom that is three or more bonds from its site. 3 of the lowest paths were then tried in DFT. The record gives one that runs downhill from the gas if there is one, and otherwise the lowest, preferring those without side reactions. Each saddle has a negative curvature in DFT, and was followed down on both sides. A lower path, or another reaction altogether, may exist.", "zero_point_terms": "They are harmonic, from the vibrations of 15 atoms at and around the reacting bonds, with all the others held. Each is for r²SCAN+rVV10's own states, and needn't suit a method whose value is between others.", "warnings": "The optimiser's points go through the program's interface for dynamics, which can warn of a trajectory's energy whenever the search jumps to an unrelated structure. A real change of electronic state at a given structure shows against its single point, and is then listed as a doubt."}, "known_errors": ["This sort of step missed our check against measurements. Against a barrier that we estimated from the measured lifetime of SiH₃ on Si(001) and an assumed prefactor, with zero-point terms added and the lowest of our mechanisms, r²SCAN+rVV10 was 0.34 eV too low (36% of its size). On the same structures the error was 0.34 eV (37%) in HSE06-D3(BJ), 0.53 eV (56%) in rev-vdW-DF2, 0.40 eV (43%) in RPBE.", "In 94 random steps of this kind, a second search with two to four times the tries found a path more than 0.1 eV lower, or one with no barrier, in 6, where barriers averaged 1.0 eV. Six slower ones hadn't ended, and neither search can find a mechanism that wasn't among its routes.", "On our structures, mostly of non-metals, VASP's single points repeated 133 of r²SCAN+rVV10's barriers to 0.008 eV on average (1% of their mean size), and 159 reaction energies to 0.012 eV (1%). A finer k-mesh moved such values by under 0.01 eV on average (under 1%), and by 0.17 eV at most.", "Energies are electronic ones, extrapolated to no smearing, with no zero-point, thermal or entropy terms and no spin–orbit coupling. They hold for this slab and coverage, and the slab's size wasn't varied for this case."], "doubts": ["Some of these results are doubtful; see the notes after them."], "reacting_bonds": {"site_and_mechanism": "the group's H moves to a surface Si atom that is three or more bonds from its site", "bonds_to_form": ["H147–Si10"], "bonds_to_break": ["Si146–H147"]}, "outcome": "One saddle was found on the path.", "values": [{"quantity": "barrier", "definition": "The energy of the saddle less that of the surface before the step. The path itself starts 0.12 eV above the latter, and no barrier between those two was calculated.", "eV": {"r²SCAN+rVV10": 0.9, "HSE06-D3(BJ)": 1.03, "rev-vdW-DF2": 1.05, "RPBE": 1.15}, "agreement": "The slab's 3 methods with dispersion span 0.15 eV, or 17% of r²SCAN+rVV10's value.", "zero_point_term_to_add_eV": {"r²SCAN+rVV10": -0.11}}, {"quantity": "reverse barrier", "definition": "The energy of the saddle less that of the path's end.", "eV": {"r²SCAN+rVV10": 0.41, "HSE06-D3(BJ)": 0.42, "rev-vdW-DF2": 0.31, "RPBE": 0.41}, "agreement": "The slab's 3 methods with dispersion span 0.11 eV, or 27% of r²SCAN+rVV10's value.", "zero_point_term_to_add_eV": {"r²SCAN+rVV10": -0.07}}, {"quantity": "reaction energy", "definition": "The energy of the path's end less that of the surface before the step. It's negative where the step releases energy. The product is the minimum in which this path ends, and may not be the lowest.", "eV": {"r²SCAN+rVV10": 0.5, "HSE06-D3(BJ)": 0.61, "rev-vdW-DF2": 0.75, "RPBE": 0.74}, "agreement": "The slab's 3 methods with dispersion agree on the sign, and span 0.25 eV, or 50% of r²SCAN+rVV10's value. RPBE, without dispersion, has the same sign as r²SCAN+rVV10.", "zero_point_term_to_add_eV": {"r²SCAN+rVV10": -0.04}}, {"quantity": "reaction energy to the lowest product found", "definition": "The same equation's energy, to the lowest product of a separate search over sites and conformers, which was built by rule and relaxed by DFT. No path to that product was calculated. This case's series take this value. Its route or site, before it relaxed: the group's Si atom bridges to a Si atom of the next dimer along the row, and what it loses takes that dimer's other atom. In it Si15 is bonded to Si27, Si16, Si146 and Si31; Si16 is bonded to H147, Si28, Si32 and Si15; Si146 is bonded to H149, H148, Si15 and Si11; H147 is bonded to Si16.", "eV": {"r²SCAN+rVV10": -0.96, "HSE06-D3(BJ)": -0.89, "rev-vdW-DF2": -0.83, "RPBE": -0.76}, "agreement": "The slab's 3 methods with dispersion agree on the sign, and span 0.13 eV, or 14% of r²SCAN+rVV10's value. RPBE, without dispersion, has the same sign as r²SCAN+rVV10."}], "rate_constants": {"about": "log₁₀ of rates in s⁻¹ over one saddle at one site, by harmonic transition-state theory. Each takes its method's energies, and r²SCAN+rVV10's quantum vibrations of the atoms that the zero-point terms cover, with those under 50 cm⁻¹ raised to that. The spread is that of the methods with dispersion. It isn't the whole error, since tunnelling, other paths, anharmonic motion and the other atoms' entropy are left out. None is given where a barrier is too low for the theory, or from a molecule that the method binds by under 3kT. They haven't been checked against measurements, and aren't rates of growth or etching.", "tables": [{"of": "From the surface before the step over the saddle.", "rates": [{"celsius": 400, "log10_per_second": {"r²SCAN+rVV10": 6.4, "HSE06-D3(BJ)": 5.4, "rev-vdW-DF2": 5.3, "RPBE": 4.5}, "spread_in_decades": 1.1}, {"celsius": 600, "log10_per_second": {"r²SCAN+rVV10": 7.8, "HSE06-D3(BJ)": 7.1, "rev-vdW-DF2": 7.0, "RPBE": 6.4}, "spread_in_decades": 0.8}, {"celsius": 800, "log10_per_second": {"r²SCAN+rVV10": 8.7, "HSE06-D3(BJ)": 8.1, "rev-vdW-DF2": 8.0, "RPBE": 7.5}, "spread_in_decades": 0.7}, {"celsius": 1000, "log10_per_second": {"r²SCAN+rVV10": 9.3, "HSE06-D3(BJ)": 8.8, "rev-vdW-DF2": 8.8, "RPBE": 8.4}, "spread_in_decades": 0.5}]}, {"of": "Backwards from the path's end over the saddle.", "rates": [{"celsius": 400, "log10_per_second": {"r²SCAN+rVV10": 9.7, "HSE06-D3(BJ)": 9.5, "rev-vdW-DF2": 10.4, "RPBE": 9.6}, "spread_in_decades": 0.9}, {"celsius": 600, "log10_per_second": {"r²SCAN+rVV10": 10.3, "HSE06-D3(BJ)": 10.2, "rev-vdW-DF2": 10.9, "RPBE": 10.3}, "spread_in_decades": 0.7}, {"celsius": 800, "log10_per_second": {"r²SCAN+rVV10": 10.7, "HSE06-D3(BJ)": 10.6, "rev-vdW-DF2": 11.1, "RPBE": 10.7}, "spread_in_decades": 0.5}, {"celsius": 1000, "log10_per_second": {"r²SCAN+rVV10": 10.9, "HSE06-D3(BJ)": 10.9, "rev-vdW-DF2": 11.3, "RPBE": 10.9}, "spread_in_decades": 0.4}]}]}, "notes": ["HSE06-D3(BJ)'s values are less sure, since the program warned of the surface before the step, the saddle and the path's end (dispersion reference change)."], "states": {"about": "All of these are r²SCAN+rVV10's, unless a key names another method. An atom's number is its place in the cell, and a bonded neighbour is any atom within about 1.3 times the sum of the covalent radii, which at a saddle can be a mere contact. Energies count from the surface before the step, with any arriving gas far away. An imaginary wavenumber is from DFT's curvature along a direction that the optimiser's model gave, so its size is a lower limit. Stiff vibrations are the harmonic ones above 1300 cm⁻¹, of the atoms around the reacting bonds alone. Bader's charges are left out where their basins were doubtful, and on a slab with covalent bonds between like atoms, where their signs can mislead. Löwdin's are on another scale, and are too positive by the electrons that their orbitals miss, as their mean shows. Atoms' moments are Hirshfeld's. A slab's gap and edges are those of the whole thin slab at its k-points, surface states and underside included, so they aren't the material's own. Those points omit Γ, so they can overstate even the slab's gap, and serve only to compare states. The dipole is the whole cell's, and is positive where its positive end is on top.", "in_order": [{"state": "the surface before the step", "is": "a minimum", "energy_eV": 0.0, "lengths_Å": {"H147–Si10": 3.52, "Si146–H147": 1.49}, "stiff_vibrations_per_cm": [2165, 2197, 2213, 2218], "bonded_neighbours_Å": {"Si10": "Si9 2.33, Si22 2.38, Si26 2.39", "Si11": "Si146 2.34, Si27 2.36, Si12 2.40, Ge23 2.41", "Si12": "H145 1.49, Si28 2.36, Si24 2.36, Si11 2.40", "Si146": "H149 1.48, H148 1.48, H147 1.49, Si11 2.34", "H147": "Si146 1.49"}, "loewdin_charges_e": {"Si10": -0.12, "Si11": 0.03, "Si12": 0.18, "Si146": 0.41, "H147": -0.07, "mean of all atoms": 0.04}, "gap_eV": {"r²SCAN+rVV10": 0.64, "HSE06-D3(BJ)": 1.02}, "band_edges_from_the_vacuum_eV": {"r²SCAN+rVV10": {"highest_filled": -5.3, "lowest_empty": -4.66}, "HSE06-D3(BJ)": {"highest_filled": -5.47, "lowest_empty": -4.45}}, "dipole_e_Å": -0.24}, {"state": "the path's start", "is": "a minimum", "energy_eV": 0.12, "lengths_Å": {"H147–Si10": 3.85, "Si146–H147": 1.49}}, {"state": "the saddle", "is": "a saddle", "energy_eV": 0.9, "lengths_Å": {"H147–Si10": 1.67, "Si146–H147": 1.99}, "angles_deg": {"Si146–H147–Si10": 157}, "imaginary_wavenumber_per_cm": 869, "stiff_vibrations_per_cm": [2170, 2181, 2208], "bonded_neighbours_Å": {"Si10": "H147 1.67, Si22 2.34, Si26 2.34, Si9 2.43", "Si11": "Si27 2.35, Si146 2.35, Si12 2.47, Ge23 2.39", "Si12": "H145 1.49, Si28 2.38, Si24 2.39, Si11 2.47", "Si146": "H148 1.49, H149 1.49, Si11 2.35", "H147": "Si10 1.67"}, "loewdin_charges_e": {"Si10": 0.14, "Si11": 0.02, "Si12": 0.19, "Si146": 0.34, "H147": -0.07, "mean of all atoms": 0.04}, "moments_muB": {"cell": 2.0, "Si9": 0.63, "Si146": 0.39, "Si10": 0.24}, "gap_eV": {"r²SCAN+rVV10": 0.6, "HSE06-D3(BJ)": 0.94}, "dipole_e_Å": -0.14}, {"state": "the path's end", "is": "a minimum", "energy_eV": 0.5, "lengths_Å": {"H147–Si10": 1.49, "Si146–H147": 3.84}, "stiff_vibrations_per_cm": [2169, 2169, 2191, 2219], "bonded_neighbours_Å": {"Si10": "H147 1.49, Si22 2.36, Si26 2.36, Si9 2.38", "Si11": "Si146 2.31, Si27 2.36, Si12 2.41, Ge23 2.40", "Si12": "H145 1.49, Si28 2.36, Si24 2.37, Si11 2.41", "Si146": "H149 1.49, H148 1.49, Si11 2.31", "H147": "Si10 1.49"}, "loewdin_charges_e": {"Si10": 0.19, "Si11": 0.04, "Si12": 0.18, "Si146": 0.26, "H147": -0.04, "mean of all atoms": 0.04}, "moments_muB": {"cell": 0.0, "Si146": -0.72, "Si9": 0.57}, "gap_eV": {"r²SCAN+rVV10": 0.6, "HSE06-D3(BJ)": 0.95}, "dipole_e_Å": -0.18}]}, "structures": {"about": "Positions in Å of the reacting groups and the atoms that hold them, with the vacuum along +z. The slab is periodic in its plane, so two bonded atoms may be printed a cell apart. The minima and saddles are r²SCAN+rVV10's.", "the path's start": "Si9 0.69 7.69 14.81; Si10 3.00 7.69 14.89; Si11 8.35 7.73 15.02; Si12 10.75 7.69 15.01; Si22 3.73 5.78 13.76; Ge23 7.79 5.72 13.82; Si24 11.42 5.80 13.76; Si26 3.75 9.60 13.76; Si27 7.82 9.67 13.80; Si28 11.42 9.57 13.75; H145 11.33 7.69 16.38; Si146 7.56 7.73 17.22; H147 6.07 7.76 17.21; H148 8.01 6.49 17.92; H149 8.06 8.91 17.96", "the saddle": "Si9 0.81 7.69 14.97; Si10 3.24 7.69 14.97; Si11 8.14 7.72 14.99; Si12 10.60 7.69 15.08; Si22 3.75 5.79 13.70; Ge23 7.76 5.70 13.76; Si24 11.38 5.83 13.81; Si26 3.76 9.59 13.70; Si27 7.79 9.68 13.74; Si28 11.39 9.55 13.80; H145 11.18 7.69 16.45; Si146 6.43 7.71 16.61; H147 4.52 7.70 16.03; H148 6.36 6.48 17.44; H149 6.33 8.92 17.47", "the path's end": "Si9 0.66 7.69 14.90; Si10 3.05 7.69 15.00; Si11 8.33 7.73 15.01; Si12 10.74 7.69 15.01; Si22 3.72 5.80 13.76; Ge23 7.78 5.71 13.81; Si24 11.41 5.80 13.76; Si26 3.74 9.57 13.76; Si27 7.81 9.68 13.79; Si28 11.42 9.57 13.75; H145 11.32 7.69 16.38; Si146 7.37 7.73 17.10; H147 3.60 7.68 16.39; H148 7.54 6.48 17.89; H149 7.61 8.93 17.94"}, "notes_on_the_results": {"doubts": ["In at least one state a bare dimer is flat, with opposed spins, where the clean face's are buckled. ", "The program warned of the lowest product in HSE06-D3(BJ) (dispersion reference change).", "The total spin changes between the path's start and the saddle. The crossing between the spin states wasn't calculated, and may lie higher or slow the step.", "The total spin changes between the saddle and the path's end. The crossing between the spin states wasn't calculated, and may lie higher or slow the step.", "The single point of the saddle has a force of 0.12 eV/Å, where the run that made its structure had 0.01."]}, "run_times": ["relaxations with the learned potential PET-MAD and D3(BJ) (149 atoms): 100 s on 8 vCPUs (AMD EPYC).", "r²SCAN+rVV10 relaxation in our DFT code, with the learned potential PET-MAD choosing the steps, 14 runs (149 atoms): 66 to 937 s each on 16 vCPUs (AMD EPYC, Intel Xeon).", "r²SCAN+rVV10 single point in our DFT code, with a search for lower electronic states, 25 runs (149 atoms): 143 to 1,552 s each on 16 vCPUs (AMD EPYC, Intel Xeon).", "search for the step's paths with the learned potential PET-MAD and D3(BJ) (149 atoms): 3,034 s on 16 vCPUs (Intel Xeon).", "r²SCAN+rVV10 search for saddles and their ends in our DFT code, with the learned potential PET-MAD choosing the steps, 2 runs (149 atoms): 2,186 to 12,867 s each on 16 vCPUs (AMD EPYC).", "rev-vdW-DF2 single point in our DFT code, with a search for lower electronic states, 3 runs (149 atoms): 102 to 193 s each on 16 vCPUs (AMD EPYC, Intel Xeon).", "RPBE single point in our DFT code, with a search for lower electronic states, 3 runs (149 atoms): 54 to 206 s each on 16 vCPUs (AMD EPYC).", "HSE06-D3(BJ) single point in our DFT code, with a search for lower electronic states, 2 runs (149 atoms): 23 to 25 s each on one H200.", "rev-vdW-DF2 single points on 3 structures in our DFT code, with a search for lower electronic states (149 atoms): 476 s on 16 vCPUs (AMD EPYC).", "RPBE single points on 3 structures in our DFT code, with a search for lower electronic states (149 atoms): 459 s on 16 vCPUs (AMD EPYC).", "HSE06-D3(BJ) single points on 3 structures in our DFT code, with a search for lower electronic states (149 atoms): 64 s on one H200.", "r²SCAN+rVV10 force constants by finite differences in our DFT code, 5 runs (149 atoms): 1,324 to 7,192 s each on 16 vCPUs (AMD EPYC, Intel Xeon).", "search for the lowest product with the learned potential PET-MAD and D3(BJ) (149 atoms): 467 s on 16 vCPUs (Intel Xeon).", "HSE06-D3(BJ) single point in our DFT code, with a search for lower electronic states (149 atoms): 755 s on 16 vCPUs (AMD EPYC)."]}